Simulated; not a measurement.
{"material": "amorphous Nb₀.₈Ba₀.₂O₁.₆N₀.₄ on 4H-SiC", "family": "amorphous insulators on GaN and silicon carbide", "design": {"channel": "4H-SiC", "host": "Nb", "guest": "Ba", "share": 0.2, "nitrogen": 0.2}, "what": "one periodic stack of amorphous Nb₀.₈Ba₀.₂O₁.₆N₀.₄ and 4H-SiC(0001), with two interfaces", "formula": "Ba6Nb24C120H24N14O57Si120", "method": "Quenched from the melt with the learned potential PET-MAD, and partly relaxed in r²SCAN with the channel's inner planes held. The barriers use this stack's line-up, HSE06 edges for the channel, and dielectric-dependent PBE0 edges for the vibrating glass. The channel is two mirrored halves, whose backs are capped with hydrogen and face each other across a gap.", "check_against_measurements": {"summary": "Barriers for holes were compared with 18 photoemission values from three groups, mostly of simple oxides on GaN. A change of insulator within one group's values was 0.63 eV off, against 1.03 eV for predicting no change, but among the metal oxides alone it was hardly better than predicting no change. Barriers for electrons failed the same check (1.6 eV off, no better than no change), and oxynitrides, the interface's own dipole and the other properties are unchecked.", "properties": {"barrier for holes": {"bar": "missed, with an error in a change of 0.63 eV, where 0.5 was allowed and predicting no change gives 1.03", "least_change_taken_as_resolved": "0.65 eV"}}, "failed": {"barrier for electrons": "an error in a change of 1.63 eV, against a bar of 0.50 and 1.60 for predicting no change"}}, "known_limit": "Against 12 measured cases on GaN and SiC, ten of this method's conduction edges were within about 0.8 eV, as often high as low. MgO's was about 3 eV too low, and that of an oxide of Al and Ti 1.5 eV too high. So a change in the barrier for electrons between insulators was no better than predicting none.", "caveats": ["By our own rule, a cell is partly crystallised if its cations' strongest Bragg peak is over half a perfect crystal's. Glassy ones have 0.15 to 0.4 of it, and some lie between.", "The hybrid's gaps of these glasses can miss those of real films by about 2 eV either way. Silica's is 9.9 eV against a measured 8.9 (Afanas'ev and Stesmans, 2000), and MgO's barriers on GaN are 2.3 eV for holes and 0.1 for electrons, against a measured 1.2 and 2.8 (Supardan and colleagues, 2019)."], "quench_ps": 13.8, "partly_crystallised": false, "strongest_bragg_peak_of_the_cations": 0.264, "barriers_ev": {"electrons": -0.361, "holes": 1.415}, "r2scan_gap_at_one_k_point_ev": 2.005, "largest_force_left_ev_angstrom": 0.383, "structure_from_learned_potential": {"lattice_angstrom": [[9.228, 5.328, 0.0], [-9.228, 5.328, 0.0], [0.0, 0.0, 47.249]], "sites_fractional": [["Si", 0.0021, 0.5008, 0.5808], ["Si", 0.1674, 0.8353, 0.5803], ["Si", 0.0005, 0.0001, 0.5794], ["Si", 0.1698, 0.3369, 0.5811], ["Si", 0.3346, 0.6691, 0.5796], ["Si", 0.3346, 0.1677, 0.5804], ["Si", 0.5015, 0.5016, 0.5793], ["Si", 0.6659, 0.8376, 0.5801], ["Si", 0.4985, 0.0014, 0.5806], ["Si", 0.6688, 0.3359, 0.5794], ["Si", 0.8361, 0.6677, 0.5804], ["Si", 0.8382, 0.1694, 0.5806], ["C", 0.1675, 0.668, 0.567], ["C", 0.3338, 0.001, 0.5665], ["C", 0.1673, 0.1688, 0.5674], ["C", 0.335, 0.5023, 0.5666], ["C", 0.4995, 0.8359, 0.5664], ["C", 0.5016, 0.335, 0.5667], ["C", 0.6689, 0.6698, 0.5676], ["C", 0.8345, 0.002, 0.5669], ["C", 0.6682, 0.167, 0.5678], ["C", 0.8358, 0.5016, 0.5664], ["C", 0.001, 0.8342, 0.5663], ["C", 0.0026, 0.3352, 0.5668], ["Si", 0.1666, 0.6668, 0.527], ["Si", 0.3332, 0.9998, 0.5268], ["Si", 0.1667, 0.1671, 0.5271], ["Si", 0.3332, 0.5002, 0.5267], ["Si", 0.4995, 0.8338, 0.5267], ["Si", 0.5002, 0.3335, 0.5267], ["Si", 0.6672, 0.6673, 0.5271], ["Si", 0.8336, 0.0005, 0.5268], ["Si", 0.6669, 0.1665, 0.5272], ["Si", 0.8341, 0.5005, 0.5268], ["Si", 0.0003, 0.8333, 0.5267], ["Si", 0.0005, 0.3337, 0.527], ["C", 0.1667, 0.5, 0.5135], ["C", 0.3333, 0.8333, 0.5135], ["C", 0.1667, 1.0, 0.5135], ["C", 0.3333, 0.3333, 0.5135], ["C", 0.5, 0.6667, 0.5135], ["C", 0.5, 0.1667, 0.5135], ["C", 0.6667, 0.5, 0.5135], ["C", 0.8333, 0.8333, 0.5135], ["C", 0.6667, 1.0, 0.5135], ["C", 0.8333, 0.3333, 0.5135], ["C", 0.0, 0.6667, 0.5135], ["C", 0.0, 0.1667, 0.5135], ["Si", 0.1667, 0.5, 0.4734], ["Si", 0.3333, 0.8333, 0.4734], ["Si", 0.1667, 1.0, 0.4734], ["Si", 0.3333, 0.3333, 0.4734], ["Si", 0.5, 0.6667, 0.4734], ["Si", 0.5, 0.1667, 0.4734], ["Si", 0.6667, 0.5, 0.4734], ["Si", 0.8333, 0.8333, 0.4734], ["Si", 0.6667, 1.0, 0.4734], ["Si", 0.8333, 0.3333, 0.4734], ["Si", 0.0, 0.6667, 0.4734], ["Si", 0.0, 0.1667, 0.4734], ["C", 0.1667, 0.6667, 0.4601], ["C", 0.3333, 0.0, 0.4601], ["C", 0.1667, 0.1667, 0.4601], ["C", 0.3333, 0.5, 0.4601], ["C", 0.5, 0.8333, 0.4601], ["C", 0.5, 0.3333, 0.4601], ["C", 0.6667, 0.6667, 0.4601], ["C", 0.8333, 0.0, 0.4601], ["C", 0.6667, 0.1667, 0.4601], ["C", 0.8333, 0.5, 0.4601], ["C", 0.0, 0.8333, 0.4601], ["C", 0.0, 0.3333, 0.4601], ["Si", 0.1667, 0.6667, 0.4201], ["Si", 0.3333, 0.0, 0.4201], ["Si", 0.1667, 0.1667, 0.4201], ["Si", 0.3333, 0.5, 0.4201], ["Si", 0.5, 0.8333, 0.4201], ["Si", 0.5, 0.3333, 0.4201], ["Si", 0.6667, 0.6667, 0.4201], ["Si", 0.8333, 0.0, 0.4201], ["Si", 0.6667, 0.1667, 0.4201], ["Si", 0.8333, 0.5, 0.4201], ["Si", 0.0, 0.8333, 0.4201], ["Si", 0.0, 0.3333, 0.4201], ["C", 1.0, 0.5, 0.4069], ["C", 0.1667, 0.8333, 0.4069], ["C", 0.0, 0.0, 0.4069], ["C", 0.1667, 0.3333, 0.4069], ["C", 0.3333, 0.6667, 0.4069], ["C", 0.3333, 0.1667, 0.4069], ["C", 0.5, 0.5, 0.4069], ["C", 0.6667, 0.8333, 0.4069], ["C", 0.5, 1.0, 0.4069], ["C", 0.6667, 0.3333, 0.4069], ["C", 0.8333, 0.6667, 0.4069], ["C", 0.8333, 0.1667, 0.4069], ["Si", 1.0, 0.5, 0.3668], ["Si", 0.1667, 0.8333, 0.3668], ["Si", 0.0, 0.0, 0.3668], ["Si", 0.1667, 0.3333, 0.3668], ["Si", 0.3333, 0.6667, 0.3668], ["Si", 0.3333, 0.1667, 0.3668], ["Si", 0.5, 0.5, 0.3668], ["Si", 0.6667, 0.8333, 0.3668], ["Si", 0.5, 1.0, 0.3668], ["Si", 0.6667, 0.3333, 0.3668], ["Si", 0.8333, 0.6667, 0.3668], ["Si", 0.8333, 0.1667, 0.3668], ["C", 0.1667, 0.6667, 0.3535], ["C", 0.3333, 0.0, 0.3535], ["C", 0.1667, 0.1667, 0.3535], ["C", 0.3333, 0.5, 0.3535], ["C", 0.5, 0.8333, 0.3535], ["C", 0.5, 0.3333, 0.3535], ["C", 0.6667, 0.6667, 0.3535], ["C", 0.8333, 0.0, 0.3535], ["C", 0.6667, 0.1667, 0.3535], ["C", 0.8333, 0.5, 0.3535], ["C", 0.0, 0.8333, 0.3535], ["C", 0.0, 0.3333, 0.3535], ["H", 0.1667, 0.6667, 0.3308], ["H", 0.3333, 0.0, 0.3308], ["H", 0.1667, 0.1667, 0.3308], ["H", 0.3333, 0.5, 0.3308], ["H", 0.5, 0.8333, 0.3308], ["H", 0.5, 0.3333, 0.3308], ["H", 0.6667, 0.6667, 0.3308], ["H", 0.8333, 0.0, 0.3308], ["H", 0.6667, 0.1667, 0.3308], ["H", 0.8333, 0.5, 0.3308], ["H", 0.0, 0.8333, 0.3308], ["H", 0.0, 0.3333, 0.3308], ["Si", 0.9911, 0.5008, 0.9963], ["Si", 0.1687, 0.8365, 0.0015], ["Si", 0.0019, 0.0049, 0.0014], ["Si", 0.1648, 0.3349, 0.001], ["Si", 0.3339, 0.6684, 0.9991], ["Si", 0.3325, 0.1713, 0.0003], ["Si", 0.5007, 0.4991, 0.0009], ["Si", 0.6658, 0.8333, 0.0006], ["Si", 0.4994, 0.0003, 0.0006], ["Si", 0.6597, 0.3275, 0.0013], ["Si", 0.8345, 0.6744, 0.0001], ["Si", 0.8277, 0.1652, 0.9995], ["C", 0.1631, 0.6646, 0.0114], ["C", 0.3335, 0.0032, 0.0133], ["C", 0.1663, 0.1696, 0.0143], ["C", 0.333, 0.5019, 0.0129], ["C", 0.4987, 0.8333, 0.0136], ["C", 0.4978, 0.3328, 0.0147], ["C", 0.6667, 0.6681, 0.0136], ["C", 0.833, 0.0006, 0.0131], ["C", 0.6646, 0.1656, 0.0146], ["C", 0.829, 0.5015, 0.0118], ["C", 0.002, 0.8372, 0.0142], ["C", 0.9964, 0.3366, 0.0116], ["Si", 0.1656, 0.6654, 0.0526], ["Si", 0.3336, 0.0009, 0.0533], ["Si", 0.1668, 0.1672, 0.0538], ["Si", 0.3334, 0.5006, 0.0531], ["Si", 0.4998, 0.8333, 0.0533], ["Si", 0.4995, 0.3329, 0.0538], ["Si", 0.6668, 0.6668, 0.0534], ["Si", 0.8331, 0.0002, 0.0532], ["Si", 0.6663, 0.1663, 0.0537], ["Si", 0.8329, 0.5003, 0.0527], ["Si", 0.0003, 0.8341, 0.0537], ["Si", 0.999, 0.3345, 0.0525], ["C", 0.1667, 0.5, 0.0665], ["C", 0.3333, 0.8333, 0.0665], ["C", 0.1667, 1.0, 0.0665], ["C", 0.3333, 0.3333, 0.0665], ["C", 0.5, 0.6667, 0.0665], ["C", 0.5, 0.1667, 0.0665], ["C", 0.6667, 0.5, 0.0665], ["C", 0.8333, 0.8333, 0.0665], ["C", 0.6667, 1.0, 0.0665], ["C", 0.8333, 0.3333, 0.0665], ["C", 0.0, 0.6667, 0.0665], ["C", 0.0, 0.1667, 0.0665], ["Si", 0.1667, 0.5, 0.1066], ["Si", 0.3333, 0.8333, 0.1066], ["Si", 0.1667, 1.0, 0.1066], ["Si", 0.3333, 0.3333, 0.1066], ["Si", 0.5, 0.6667, 0.1066], ["Si", 0.5, 0.1667, 0.1066], ["Si", 0.6667, 0.5, 0.1066], ["Si", 0.8333, 0.8333, 0.1066], ["Si", 0.6667, 1.0, 0.1066], ["Si", 0.8333, 0.3333, 0.1066], ["Si", 0.0, 0.6667, 0.1066], ["Si", 0.0, 0.1667, 0.1066], ["C", 0.1667, 0.6667, 0.1199], ["C", 0.3333, 0.0, 0.1199], ["C", 0.1667, 0.1667, 0.1199], ["C", 0.3333, 0.5, 0.1199], ["C", 0.5, 0.8333, 0.1199], ["C", 0.5, 0.3333, 0.1199], ["C", 0.6667, 0.6667, 0.1199], ["C", 0.8333, 0.0, 0.1199], ["C", 0.6667, 0.1667, 0.1199], ["C", 0.8333, 0.5, 0.1199], ["C", 0.0, 0.8333, 0.1199], ["C", 0.0, 0.3333, 0.1199], ["Si", 0.1667, 0.6667, 0.1599], ["Si", 0.3333, 0.0, 0.1599], ["Si", 0.1667, 0.1667, 0.1599], ["Si", 0.3333, 0.5, 0.1599], ["Si", 0.5, 0.8333, 0.1599], ["Si", 0.5, 0.3333, 0.1599], ["Si", 0.6667, 0.6667, 0.1599], ["Si", 0.8333, 0.0, 0.1599], ["Si", 0.6667, 0.1667, 0.1599], ["Si", 0.8333, 0.5, 0.1599], ["Si", 0.0, 0.8333, 0.1599], ["Si", 0.0, 0.3333, 0.1599], ["C", 1.0, 0.5, 0.1731], ["C", 0.1667, 0.8333, 0.1731], ["C", 0.0, 0.0, 0.1731], ["C", 0.1667, 0.3333, 0.1731], ["C", 0.3333, 0.6667, 0.1731], ["C", 0.3333, 0.1667, 0.1731], ["C", 0.5, 0.5, 0.1731], ["C", 0.6667, 0.8333, 0.1731], ["C", 0.5, 1.0, 0.1731], ["C", 0.6667, 0.3333, 0.1731], ["C", 0.8333, 0.6667, 0.1731], ["C", 0.8333, 0.1667, 0.1731], ["Si", 1.0, 0.5, 0.2132], ["Si", 0.1667, 0.8333, 0.2132], ["Si", 0.0, 0.0, 0.2132], ["Si", 0.1667, 0.3333, 0.2132], ["Si", 0.3333, 0.6667, 0.2132], ["Si", 0.3333, 0.1667, 0.2132], ["Si", 0.5, 0.5, 0.2132], ["Si", 0.6667, 0.8333, 0.2132], ["Si", 0.5, 1.0, 0.2132], ["Si", 0.6667, 0.3333, 0.2132], ["Si", 0.8333, 0.6667, 0.2132], ["Si", 0.8333, 0.1667, 0.2132], ["C", 0.1667, 0.6667, 0.2265], ["C", 0.3333, 0.0, 0.2265], ["C", 0.1667, 0.1667, 0.2265], ["C", 0.3333, 0.5, 0.2265], ["C", 0.5, 0.8333, 0.2265], ["C", 0.5, 0.3333, 0.2265], ["C", 0.6667, 0.6667, 0.2265], ["C", 0.8333, 0.0, 0.2265], ["C", 0.6667, 0.1667, 0.2265], ["C", 0.8333, 0.5, 0.2265], ["C", 0.0, 0.8333, 0.2265], ["C", 0.0, 0.3333, 0.2265], ["H", 0.1667, 0.6667, 0.2491], ["H", 0.3333, 0.0, 0.2491], ["H", 0.1667, 0.1667, 0.2491], ["H", 0.3333, 0.5, 0.2491], ["H", 0.5, 0.8333, 0.2491], ["H", 0.5, 0.3333, 0.2491], ["H", 0.6667, 0.6667, 0.2491], ["H", 0.8333, 0.0, 0.2491], ["H", 0.6667, 0.1667, 0.2491], ["H", 0.8333, 0.5, 0.2491], ["H", 0.0, 0.8333, 0.2491], ["H", 0.0, 0.3333, 0.2491], ["Nb", 0.5171, 0.3582, 0.687], ["N", 0.8487, 0.667, 0.617], ["O", 0.5561, 0.3174, 0.7248], ["Nb", 0.0818, 0.5762, 0.7449], ["O", 0.1284, 0.0129, 0.9194], ["O", 0.8604, 0.3586, 0.6628], ["Nb", 0.882, 0.497, 0.9228], ["Nb", 0.986, 0.8388, 0.6392], ["O", 0.0577, 0.5224, 0.9002], ["Nb", 0.3607, 0.4995, 0.6411], ["O", 0.5155, 0.1984, 0.9191], ["O", 0.5064, 0.4234, 0.77], ["O", 0.5091, 0.4851, 0.967], ["O", 0.4951, 0.9942, 0.9662], ["O", 0.1877, 0.2889, 0.7282], ["O", 0.5424, 0.1025, 0.7612], ["O", 0.6049, 0.1999, 0.8411], ["O", 0.5971, 0.958, 0.9183], ["O", 0.4562, 0.2007, 0.8], ["O", 0.1555, 0.9792, 0.6627], ["Nb", 0.0294, 0.8462, 0.9432], ["O", 0.6646, 0.9626, 0.672], ["O", 0.6912, 0.4798, 0.6682], ["O", 0.3473, 0.6775, 0.9645], ["O", 0.0069, 0.6706, 0.6611], ["Nb", 0.5823, 0.1073, 0.804], ["Nb", 0.4419, 0.2097, 0.7595], ["Nb", 0.1325, 0.8872, 0.7728], ["O", 0.961, 0.8638, 0.7832], ["Nb", 0.6539, 0.1308, 0.9401], ["O", 0.8962, 0.4313, 0.7448], ["Nb", 0.5111, 0.3449, 0.9393], ["O", 0.7002, 0.4886, 0.9273], ["O", 0.8599, 0.1792, 0.6154], ["Ba", 0.051, 0.0216, 0.7092], ["N", 0.5012, 0.6857, 0.6613], ["Ba", 0.0328, 0.3371, 0.8127], ["N", 0.0684, 0.7462, 0.7429], ["Ba", 0.339, 0.2476, 0.866], ["O", 0.9886, 0.7181, 0.9139], ["O", 0.2144, 0.8282, 0.8028], ["Ba", 0.0565, 0.7096, 0.8573], ["O", 0.3376, 0.6729, 0.6149], ["Nb", 0.5124, 0.7765, 0.9386], ["N", 0.1646, 0.8334, 0.617], ["Nb", 0.3252, 0.7173, 0.8073], ["Nb", 0.0039, 0.3177, 0.6408], ["O", 0.8629, 0.7147, 0.966], ["N", 0.347, 0.8452, 0.6602], ["O", 0.2759, 0.3209, 0.8169], ["N", 0.3416, 0.1594, 0.616], ["Nb", 0.6777, 0.7731, 0.689], ["Nb", 0.4572, 0.456, 0.8067], ["O", 0.3333, 0.3167, 0.9193], ["Nb", 0.7277, 0.4079, 0.8454], ["O", 0.1575, 0.3464, 0.8668], ["O", 0.8135, 0.3006, 0.9164], ["Ba", 0.7272, 0.1793, 0.708], ["Nb", 0.1554, 0.192, 0.9381], ["O", 0.9643, 0.5065, 0.9612], ["N", 0.0016, 0.497, 0.6176], ["O", 0.6833, 0.35, 0.614], ["O", 0.1845, 0.58, 0.7791], ["O", 0.1804, 0.5511, 0.7148], ["O", 0.2358, 0.6354, 0.8392], ["O", 0.4913, 0.9972, 0.6158], ["O", 0.0192, 0.0139, 0.966], ["N", 0.5799, 0.4602, 0.8363], ["O", 0.8555, 0.8229, 0.6706], ["N", 0.2491, 0.0731, 0.7537], ["O", 0.4933, 0.908, 0.8131], ["O", 0.3306, 0.1875, 0.9656], ["O", 0.5041, 0.6516, 0.9148], ["N", 0.0211, 0.2422, 0.6787], ["O", 0.4927, 0.5012, 0.6141], ["O", 0.6593, 0.8191, 0.966], ["Nb", 0.5308, 0.8632, 0.6441], ["O", 0.6093, 0.5988, 0.7074], ["N", 0.3517, 0.3875, 0.6743], ["Nb", 0.3433, 0.0423, 0.6437], ["O", 0.9919, 0.9802, 0.6142], ["O", 0.8779, 0.5099, 0.8213], ["O", 0.7561, 0.8912, 0.7199], ["Ba", 0.7622, 0.6183, 0.751], ["Nb", 0.0098, 0.3347, 0.8872], ["O", 0.0196, 0.1996, 0.9152], ["O", 0.1895, 0.5161, 0.6592], ["N", 0.4738, 0.1806, 0.6727], ["Nb", 0.1794, 0.6923, 0.6438], ["O", 0.1679, 0.8422, 0.966], ["O", 0.1607, 0.3203, 0.9665], ["O", 0.6547, 0.8528, 0.6141], ["N", 0.1756, 0.3512, 0.6176], ["O", 0.7695, 0.179, 0.7975], ["Nb", 0.824, 0.4843, 0.6393], ["O", 0.4486, 0.6319, 0.803], ["Nb", 0.1883, 0.3866, 0.6974], ["O", 0.6328, 0.2958, 0.967], ["O", 0.884, 0.2957, 0.8585], ["O", 0.8135, 0.5029, 0.879], ["N", 0.7954, 0.1492, 0.9643]]}, "structure_after_r2scan": {"lattice_angstrom": [[9.228, 5.328, 0.0], [-9.228, 5.328, 0.0], [0.0, 0.0, 47.249]], "sites_fractional": [["Si", 0.0015, 0.4986, 0.5806], ["Si", 0.167, 0.8331, 0.58], ["Si", 0.9997, 0.9974, 0.5793], ["Si", 0.169, 0.3345, 0.5809], ["Si", 0.3344, 0.6671, 0.5796], ["Si", 0.3342, 0.1653, 0.5802], ["Si", 0.5003, 0.4997, 0.5793], ["Si", 0.6653, 0.8357, 0.5799], ["Si", 0.4981, 0.9992, 0.5804], ["Si", 0.6689, 0.3349, 0.5792], ["Si", 0.8352, 0.6655, 0.5803], ["Si", 0.8377, 0.1675, 0.5803], ["C", 0.1673, 0.666, 0.567], ["C", 0.3337, 0.9991, 0.5664], ["C", 0.1668, 0.1665, 0.5675], ["C", 0.3344, 0.5006, 0.5666], ["C", 0.499, 0.8339, 0.5664], ["C", 0.5013, 0.3336, 0.5668], ["C", 0.6679, 0.668, 0.5677], ["C", 0.8341, 0.0001, 0.5669], ["C", 0.6679, 0.1659, 0.5679], ["C", 0.8355, 0.5, 0.5663], ["C", 0.0006, 0.8323, 0.5662], ["C", 0.0021, 0.3334, 0.5667], ["Si", 0.1666, 0.6664, 0.5269], ["Si", 0.3332, 0.9994, 0.5268], ["Si", 0.1665, 0.1667, 0.5271], ["Si", 0.3331, 0.5, 0.5267], ["Si", 0.4993, 0.8333, 0.5267], ["Si", 0.5001, 0.3332, 0.5268], ["Si", 0.667, 0.6669, 0.5271], ["Si", 0.8335, 0.0001, 0.5268], ["Si", 0.6668, 0.1663, 0.5272], ["Si", 0.8341, 0.5002, 0.5267], ["Si", 0.0001, 0.8329, 0.5266], ["Si", 0.0005, 0.3334, 0.5269], ["C", 0.1667, 0.5, 0.5135], ["C", 0.3333, 0.8333, 0.5135], ["C", 0.1667, 1.0, 0.5135], ["C", 0.3333, 0.3333, 0.5135], ["C", 0.5, 0.6667, 0.5135], ["C", 0.5, 0.1667, 0.5135], ["C", 0.6667, 0.5, 0.5135], ["C", 0.8333, 0.8333, 0.5135], ["C", 0.6667, 1.0, 0.5135], ["C", 0.8333, 0.3333, 0.5135], ["C", 0.0, 0.6667, 0.5135], ["C", 0.0, 0.1667, 0.5135], ["Si", 0.1667, 0.5, 0.4734], ["Si", 0.3333, 0.8333, 0.4734], ["Si", 0.1667, 1.0, 0.4734], ["Si", 0.3333, 0.3333, 0.4734], ["Si", 0.5, 0.6667, 0.4734], ["Si", 0.5, 0.1667, 0.4734], ["Si", 0.6667, 0.5, 0.4734], ["Si", 0.8333, 0.8333, 0.4734], ["Si", 0.6667, 1.0, 0.4734], ["Si", 0.8333, 0.3333, 0.4734], ["Si", 0.0, 0.6667, 0.4734], ["Si", 0.0, 0.1667, 0.4734], ["C", 0.1667, 0.6667, 0.4601], ["C", 0.3333, 0.0, 0.4601], ["C", 0.1667, 0.1667, 0.4601], ["C", 0.3333, 0.5, 0.4601], ["C", 0.5, 0.8333, 0.4601], ["C", 0.5, 0.3333, 0.4601], ["C", 0.6667, 0.6667, 0.4601], ["C", 0.8333, 0.0, 0.4601], ["C", 0.6667, 0.1667, 0.4601], ["C", 0.8333, 0.5, 0.4601], ["C", 0.0, 0.8333, 0.4601], ["C", 0.0, 0.3333, 0.4601], ["Si", 0.1667, 0.6667, 0.4201], ["Si", 0.3333, 0.0, 0.4201], ["Si", 0.1667, 0.1667, 0.4201], ["Si", 0.3333, 0.5, 0.4201], ["Si", 0.5, 0.8333, 0.4201], ["Si", 0.5, 0.3333, 0.4201], ["Si", 0.6667, 0.6667, 0.4201], ["Si", 0.8333, 0.0, 0.4201], ["Si", 0.6667, 0.1667, 0.4201], ["Si", 0.8333, 0.5, 0.4201], ["Si", 0.0, 0.8333, 0.4201], ["Si", 0.0, 0.3333, 0.4201], ["C", 1.0, 0.5, 0.4069], ["C", 0.1667, 0.8333, 0.4069], ["C", 0.0, 0.0, 0.4069], ["C", 0.1667, 0.3333, 0.4069], ["C", 0.3333, 0.6667, 0.4069], ["C", 0.3333, 0.1667, 0.4069], ["C", 0.5, 0.5, 0.4069], ["C", 0.6667, 0.8333, 0.4069], ["C", 0.5, 1.0, 0.4069], ["C", 0.6667, 0.3333, 0.4069], ["C", 0.8333, 0.6667, 0.4069], ["C", 0.8333, 0.1667, 0.4069], ["Si", 1.0, 0.5, 0.3668], ["Si", 0.1667, 0.8333, 0.3668], ["Si", 0.0, 0.0, 0.3668], ["Si", 0.1667, 0.3333, 0.3668], ["Si", 0.3333, 0.6667, 0.3668], ["Si", 0.3333, 0.1667, 0.3668], ["Si", 0.5, 0.5, 0.3668], ["Si", 0.6667, 0.8333, 0.3668], ["Si", 0.5, 1.0, 0.3668], ["Si", 0.6667, 0.3333, 0.3668], ["Si", 0.8333, 0.6667, 0.3668], ["Si", 0.8333, 0.1667, 0.3668], ["C", 0.1667, 0.6667, 0.3535], ["C", 0.3333, 0.0, 0.3535], ["C", 0.1667, 0.1667, 0.3535], ["C", 0.3333, 0.5, 0.3535], ["C", 0.5, 0.8333, 0.3535], ["C", 0.5, 0.3333, 0.3535], ["C", 0.6667, 0.6667, 0.3535], ["C", 0.8333, 0.0, 0.3535], ["C", 0.6667, 0.1667, 0.3535], ["C", 0.8333, 0.5, 0.3535], ["C", 0.0, 0.8333, 0.3535], ["C", 0.0, 0.3333, 0.3535], ["H", 0.1667, 0.6667, 0.3308], ["H", 0.3333, 0.0, 0.3308], ["H", 0.1667, 0.1667, 0.3308], ["H", 0.3333, 0.5, 0.3308], ["H", 0.5, 0.8333, 0.3308], ["H", 0.5, 0.3333, 0.3308], ["H", 0.6667, 0.6667, 0.3308], ["H", 0.8333, 0.0, 0.3308], ["H", 0.6667, 0.1667, 0.3308], ["H", 0.8333, 0.5, 0.3308], ["H", 0.0, 0.8333, 0.3308], ["H", 0.0, 0.3333, 0.3308], ["Si", 0.9917, 0.4988, 0.9963], ["Si", 0.1679, 0.8345, 0.0011], ["Si", 0.0016, 0.0024, 0.0011], ["Si", 0.1645, 0.3332, 0.0009], ["Si", 0.3337, 0.6672, 0.999], ["Si", 0.3322, 0.1695, 0.0002], ["Si", 0.5011, 0.4976, 0.0007], ["Si", 0.6655, 0.8317, 0.0006], ["Si", 0.4983, 0.9989, 0.0006], ["Si", 0.6601, 0.3269, 0.0011], ["Si", 0.8346, 0.6728, 0.9998], ["Si", 0.8279, 0.1636, 0.9994], ["C", 0.1632, 0.6635, 0.0113], ["C", 0.3325, 0.0015, 0.0131], ["C", 0.1659, 0.168, 0.0142], ["C", 0.3333, 0.5004, 0.0126], ["C", 0.4988, 0.8324, 0.0135], ["C", 0.498, 0.3316, 0.0145], ["C", 0.6666, 0.6666, 0.0134], ["C", 0.8331, 0.9991, 0.0129], ["C", 0.6644, 0.1648, 0.0144], ["C", 0.8294, 0.5003, 0.0116], ["C", 0.0018, 0.8354, 0.014], ["C", 0.9966, 0.3349, 0.0116], ["Si", 0.1656, 0.6652, 0.0525], ["Si", 0.3333, 0.0006, 0.0533], ["Si", 0.1667, 0.1668, 0.0537], ["Si", 0.3335, 0.5003, 0.053], ["Si", 0.4998, 0.8331, 0.0532], ["Si", 0.4995, 0.3327, 0.0537], ["Si", 0.6668, 0.6665, 0.0533], ["Si", 0.8332, 0.9999, 0.0532], ["Si", 0.6662, 0.1661, 0.0536], ["Si", 0.8328, 0.5001, 0.0526], ["Si", 0.0003, 0.8338, 0.0536], ["Si", 0.9989, 0.3341, 0.0525], ["C", 0.1667, 0.5, 0.0665], ["C", 0.3333, 0.8333, 0.0665], ["C", 0.1667, 1.0, 0.0665], ["C", 0.3333, 0.3333, 0.0665], ["C", 0.5, 0.6667, 0.0665], ["C", 0.5, 0.1667, 0.0665], ["C", 0.6667, 0.5, 0.0665], ["C", 0.8333, 0.8333, 0.0665], ["C", 0.6667, 1.0, 0.0665], ["C", 0.8333, 0.3333, 0.0665], ["C", 0.0, 0.6667, 0.0665], ["C", 0.0, 0.1667, 0.0665], ["Si", 0.1667, 0.5, 0.1066], ["Si", 0.3333, 0.8333, 0.1066], ["Si", 0.1667, 1.0, 0.1066], ["Si", 0.3333, 0.3333, 0.1066], ["Si", 0.5, 0.6667, 0.1066], ["Si", 0.5, 0.1667, 0.1066], ["Si", 0.6667, 0.5, 0.1066], ["Si", 0.8333, 0.8333, 0.1066], ["Si", 0.6667, 1.0, 0.1066], ["Si", 0.8333, 0.3333, 0.1066], ["Si", 0.0, 0.6667, 0.1066], ["Si", 0.0, 0.1667, 0.1066], ["C", 0.1667, 0.6667, 0.1199], ["C", 0.3333, 0.0, 0.1199], ["C", 0.1667, 0.1667, 0.1199], ["C", 0.3333, 0.5, 0.1199], ["C", 0.5, 0.8333, 0.1199], ["C", 0.5, 0.3333, 0.1199], ["C", 0.6667, 0.6667, 0.1199], ["C", 0.8333, 0.0, 0.1199], ["C", 0.6667, 0.1667, 0.1199], ["C", 0.8333, 0.5, 0.1199], ["C", 0.0, 0.8333, 0.1199], ["C", 0.0, 0.3333, 0.1199], ["Si", 0.1667, 0.6667, 0.1599], ["Si", 0.3333, 0.0, 0.1599], ["Si", 0.1667, 0.1667, 0.1599], ["Si", 0.3333, 0.5, 0.1599], ["Si", 0.5, 0.8333, 0.1599], ["Si", 0.5, 0.3333, 0.1599], ["Si", 0.6667, 0.6667, 0.1599], ["Si", 0.8333, 0.0, 0.1599], ["Si", 0.6667, 0.1667, 0.1599], ["Si", 0.8333, 0.5, 0.1599], ["Si", 0.0, 0.8333, 0.1599], ["Si", 0.0, 0.3333, 0.1599], ["C", 1.0, 0.5, 0.1731], ["C", 0.1667, 0.8333, 0.1731], ["C", 0.0, 0.0, 0.1731], ["C", 0.1667, 0.3333, 0.1731], ["C", 0.3333, 0.6667, 0.1731], ["C", 0.3333, 0.1667, 0.1731], ["C", 0.5, 0.5, 0.1731], ["C", 0.6667, 0.8333, 0.1731], ["C", 0.5, 1.0, 0.1731], ["C", 0.6667, 0.3333, 0.1731], ["C", 0.8333, 0.6667, 0.1731], ["C", 0.8333, 0.1667, 0.1731], ["Si", 1.0, 0.5, 0.2132], ["Si", 0.1667, 0.8333, 0.2132], ["Si", 0.0, 0.0, 0.2132], ["Si", 0.1667, 0.3333, 0.2132], ["Si", 0.3333, 0.6667, 0.2132], ["Si", 0.3333, 0.1667, 0.2132], ["Si", 0.5, 0.5, 0.2132], ["Si", 0.6667, 0.8333, 0.2132], ["Si", 0.5, 1.0, 0.2132], ["Si", 0.6667, 0.3333, 0.2132], ["Si", 0.8333, 0.6667, 0.2132], ["Si", 0.8333, 0.1667, 0.2132], ["C", 0.1667, 0.6667, 0.2265], ["C", 0.3333, 0.0, 0.2265], ["C", 0.1667, 0.1667, 0.2265], ["C", 0.3333, 0.5, 0.2265], ["C", 0.5, 0.8333, 0.2265], ["C", 0.5, 0.3333, 0.2265], ["C", 0.6667, 0.6667, 0.2265], ["C", 0.8333, 0.0, 0.2265], ["C", 0.6667, 0.1667, 0.2265], ["C", 0.8333, 0.5, 0.2265], ["C", 0.0, 0.8333, 0.2265], ["C", 0.0, 0.3333, 0.2265], ["H", 0.1667, 0.6667, 0.2491], ["H", 0.3333, 0.0, 0.2491], ["H", 0.1667, 0.1667, 0.2491], ["H", 0.3333, 0.5, 0.2491], ["H", 0.5, 0.8333, 0.2491], ["H", 0.5, 0.3333, 0.2491], ["H", 0.6667, 0.6667, 0.2491], ["H", 0.8333, 0.0, 0.2491], ["H", 0.6667, 0.1667, 0.2491], ["H", 0.8333, 0.5, 0.2491], ["H", 0.0, 0.8333, 0.2491], ["H", 0.0, 0.3333, 0.2491], ["Nb", 0.5164, 0.3487, 0.6866], ["N", 0.8496, 0.6635, 0.6168], ["O", 0.5628, 0.3079, 0.7245], ["Nb", 0.0838, 0.5612, 0.7485], ["O", 0.1324, 0.008, 0.919], ["O", 0.8613, 0.3565, 0.663], ["Nb", 0.8899, 0.489, 0.9221], ["Nb", 0.9846, 0.8345, 0.6392], ["O", 0.0604, 0.5108, 0.8998], ["Nb", 0.3604, 0.4942, 0.642], ["O", 0.514, 0.1961, 0.9183], ["O", 0.506, 0.3916, 0.7722], ["O", 0.5121, 0.483, 0.9666], ["O", 0.4935, 0.9937, 0.966], ["O", 0.1755, 0.2789, 0.7289], ["O", 0.553, 0.0776, 0.7591], ["O", 0.6057, 0.1395, 0.8392], ["O", 0.5956, 0.9546, 0.9185], ["O", 0.4755, 0.1775, 0.7992], ["O", 0.156, 0.9733, 0.6626], ["Nb", 0.0277, 0.8391, 0.9425], ["O", 0.6648, 0.9597, 0.6712], ["O", 0.6886, 0.4782, 0.6682], ["O", 0.3454, 0.6743, 0.9644], ["O", 0.005, 0.6656, 0.6611], ["Nb", 0.5826, 0.0554, 0.8017], ["Nb", 0.4568, 0.1895, 0.7585], ["Nb", 0.1704, 0.8832, 0.7778], ["O", 0.0465, 0.8649, 0.806], ["Nb", 0.654, 0.1273, 0.9402], ["O", 0.8977, 0.418, 0.7471], ["Nb", 0.5198, 0.3498, 0.9387], ["O", 0.7064, 0.4859, 0.9256], ["O", 0.8595, 0.1771, 0.6153], ["Ba", 0.058, 0.0124, 0.7098], ["N", 0.504, 0.6799, 0.6613], ["Ba", 0.0395, 0.2947, 0.8125], ["N", 0.0641, 0.7292, 0.7506], ["Ba", 0.3184, 0.1806, 0.8719], ["O", 0.9904, 0.7099, 0.9131], ["O", 0.3087, 0.8477, 0.7947], ["Ba", 0.0268, 0.6866, 0.852], ["O", 0.3367, 0.6695, 0.6151], ["Nb", 0.5122, 0.7742, 0.9392], ["N", 0.1647, 0.8296, 0.6168], ["Nb", 0.3471, 0.6821, 0.8088], ["Nb", 0.0033, 0.315, 0.6403], ["O", 0.8626, 0.7101, 0.9655], ["N", 0.3448, 0.8373, 0.6605], ["O", 0.2595, 0.2357, 0.8202], ["N", 0.3394, 0.1541, 0.6158], ["Nb", 0.6822, 0.7756, 0.6897], ["Nb", 0.442, 0.3736, 0.8112], ["O", 0.3363, 0.3133, 0.9192], ["Nb", 0.7222, 0.3502, 0.8473], ["O", 0.1617, 0.3349, 0.8658], ["O", 0.8149, 0.2914, 0.9161], ["Ba", 0.7427, 0.1665, 0.7084], ["Nb", 0.1616, 0.1882, 0.9393], ["O", 0.9663, 0.5, 0.9609], ["N", 0.0016, 0.4936, 0.6175], ["O", 0.6846, 0.3504, 0.614], ["O", 0.1869, 0.5529, 0.7816], ["O", 0.1708, 0.5412, 0.7159], ["O", 0.2438, 0.6492, 0.84], ["O", 0.4875, 0.991, 0.6156], ["O", 0.0207, 0.0091, 0.9658], ["N", 0.5558, 0.3836, 0.8426], ["O", 0.8571, 0.8185, 0.6709], ["N", 0.2593, 0.0607, 0.7545], ["O", 0.5334, 0.8567, 0.8104], ["O", 0.3305, 0.1854, 0.9655], ["O", 0.5054, 0.6506, 0.9151], ["N", 0.022, 0.2359, 0.6779], ["O", 0.4883, 0.4955, 0.6142], ["O", 0.6609, 0.8177, 0.9659], ["Nb", 0.5292, 0.8558, 0.6439], ["O", 0.6181, 0.6057, 0.7093], ["N", 0.3505, 0.3796, 0.675], ["Nb", 0.3409, 0.035, 0.6428], ["O", 0.9907, 0.9754, 0.6142], ["O", 0.8507, 0.4619, 0.8205], ["O", 0.7662, 0.9063, 0.7188], ["Ba", 0.7526, 0.5742, 0.7507], ["Nb", 0.0178, 0.3245, 0.8869], ["O", 0.0263, 0.193, 0.915], ["O", 0.1906, 0.5124, 0.6598], ["N", 0.4755, 0.1757, 0.6713], ["Nb", 0.1785, 0.6878, 0.6435], ["O", 0.1664, 0.8381, 0.9655], ["O", 0.1596, 0.3178, 0.9663], ["O", 0.654, 0.85, 0.6139], ["N", 0.1744, 0.3483, 0.6176], ["O", 0.77, 0.138, 0.7956], ["Nb", 0.8239, 0.4815, 0.6397], ["O", 0.4146, 0.5453, 0.8102], ["Nb", 0.1835, 0.3786, 0.6977], ["O", 0.6343, 0.2961, 0.9666], ["O", 0.8849, 0.2736, 0.8584], ["O", 0.8146, 0.4736, 0.8781], ["N", 0.794, 0.1456, 0.9641]]}, "definitions": "The barrier for holes is the channel's valence edge less the insulator's, and that for electrons is the insulator's conduction edge less the channel's. By our own rule, the glass's valence edge passes over one filled level for every 20 anions, which in oxides usually puts it 0.2 to 0.7 eV under the highest, and with nitrogen can put it further. Its conduction edge passes over up to as many empty levels that are spread over fewer than ten atoms.", "run_times": ["r²SCAN and HSE06 on the channel's crystal (8 atoms): 8 s on 16 vCPUs (Intel Xeon).", "melt, quench and vibrations of the glass with PET-MAD, 6 runs (105 atoms): 2,653 to 2,904 s each on 4 vCPUs (AMD EPYC).", "r²SCAN relaxation of the glass in the DFT code, 6 runs (105 atoms): 193 to 1,558 s each on 16 vCPUs (AMD EPYC, Intel Xeon).", "levels of the glass in the DFT code, once with HSE06 and twice with dielectric-dependent PBE0, 6 runs (105 atoms): 345 to 548 s each on 16 vCPUs (AMD EPYC, Intel Xeon).", "melt and quench of the insulator on the channel with PET-MAD, 10 runs (269 atoms): 1,257 to 3,657 s each on 16 vCPUs (AMD EPYC).", "r²SCAN relaxation of the stack in the DFT code, 10 runs (365 atoms): 200 to 943 s each on 16 vCPUs (AMD EPYC, Intel Xeon)."]}